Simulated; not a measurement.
{"property": "capture of carriers at a defect's level", "host": "β-Ga₂O₃", "formula": "Ga2O3", "space_group": "C2/m", "defect": "Br on a site of O", "symbol": "Br_O", "level": "(+2/+1)", "lies_on": "site 1 of O's 3 kinds (3 Ga at a mean 1.91 Å in the crystal)", "series": ["Capture at the levels of Br_O in β-Ga₂O₃", "Capture at the (+2/+1) level of Br_O in β-Ga₂O₃, alone and with a neighbouring defect", "Capture at the (+2/+1) level of defects on a site of O in β-Ga₂O₃", "Capture at the (+2/+1) level of Br on an anion's site, in several hosts"], "method": "Every value is calculated by DFT, and not measured, in our plane-wave PAW DFT code. Each is under its method's name: the screened hybrid HSE06; DD-r²SCAN, which is r²SCAN with a share of 1/ε∞ = 0.265 of unscreened exact exchange; the middle-range hybrid HISS; or plain r²SCAN, whose gap is too narrow. The cell has 170 sites, on r²SCAN's lattice, with one mean-value k-point and smooth cutoffs centred on 510 eV (HSE06 and HISS) and 540 eV (DD-r²SCAN and r²SCAN). Each charge's start came from a search of many sites, shapes and spins in r²SCAN and HSE06. HSE06 relaxed those starts. To find two states that a downhill path joins, one charge's structure is then given the other charge and relaxed. Each method relaxed both states at those spins, and followed each along the line through the minima, with closed shells kept unpolarised. Lower electronic states were searched for at both minima's structures, and not at the other points. The points take a looser SCF tolerance than the default, which moved a test's energy by under 0.2 meV. Where the carrier leaves its orbital on the defect, the difference of the two curves is extended as a straight line. Levels have Kumagai and Oba's correction (Phys. Rev. B 89, 195205), and count from that method's own band edges. The ions beyond the cell are added, as a second vibration that a point charge displaces, to the relaxation energies, Huang–Rhys factors, light, barriers and cross-sections. Cross-sections follow Alkauskas, Yan and Van de Walle (Phys. Rev. B 90, 075202), on each method's anharmonic curves. All take HSE06's electron–phonon coupling with the bands within 26 meV of the edge, uncorrected for the cell's charge, and a point charge's Sommerfeld factor at HSE06's harmonic mean mass. That analysis is by our own code. There is no spin–orbit coupling, dispersion term, vibrational entropy or narrowing of the gap by vibrations.", "lab_check": {"result": "This kind missed most of the marks that were set before it was compared with measurements. Only its levels passed. The figures are HSE06's, mostly for Si, Ge and GaN, and no gate oxide or silicon nitride was checked.", "levels": "Passed in HSE06 and DD-r²SCAN, and missed in the other two. 55 of 57 were found, and missed by 0.13 eV on average (10% of the gap), and by up to 0.67. DD-r²SCAN's missed by 0.13, HISS's by 0.18 and r²SCAN's by 0.28. Differences within a host missed by 0.14 eV, which is 90% of their mean size, though those over 0.2 eV had the right sign in 93% of pairs. The only three in oxides (Ga₂O₃ and ZnO) were all about 0.4 eV too shallow (34 to 71% of their depth). HSE06's gaps of GaN and AlN are 8% too narrow, and the other hybrids' 5 to 16% too wide. Oxides' gaps may be further off.", "relaxation_energies": "Missed. 20 were too large by 0.17 eV on average (53% of the measured mean), as an offset and not a factor, and the other hybrids' were larger still. In GaN about 0.07 eV of that comes from how the measured ones are defined. Changes within a host were good to 28%, and those over 0.1 eV had the right sign in 96% of pairs. Ten phonon energies were 37% too low, largely as they leave out the ions beyond the cell.", "light": "Missed. All 16 energies were too low, by 0.45 eV on average (17%; DD-r²SCAN's missed by 12% and HISS's by 11%) and by up to 1.3 in ZnO, though changes over 0.2 eV within a host all had the right sign. Ten widths in GaN were within 11% on average, but their order was unreliable.", "cross_sections": "Missed badly. 30 of 44 got a value. The 16 that release under three times their relaxation energy were off by a median factor of 10, and by up to 10⁵. The other 14 were off by a median factor of about 6,000, and by up to 10¹⁰ or more, nearly all too low, as were all 7 at attractive centres.", "barriers": "Missed. The cross-sections' own had a value for only 11, which missed by 0.02 eV on average, or as much as their size. Of the 16 classical barriers on the curves, 8 were under 0.1 eV, and the rest were 0.12 to 2.3 eV. So a high barrier or a small cross-section here doesn't show that the real capture is slow."}, "known_error": "A random sample, of 69 levels of 25 defects, was repeated in HSE06 in a cell about twice as large, at one k-point. In gaps over 2 eV the levels moved by 0.3% of the gap on average, the relaxation energies by 1.5% of their mean and the barriers by 5% of theirs. In narrower gaps those were 1.3%, 7% and 27%, the last mostly in a few cases. Cross-sections typically moved under twofold, but at worst by over 10⁵ (in Ge). By the later, fuller set of those repeats, about one in nine distances between the minima, and one in seven Huang–Rhys factors, moved by 10% or more. Searching 26 crossings in all coordinates changed their barriers by about 20% of their mean, and lowered 5 by over 0.1 eV. In a small cell, VASP's HSE06 repeated 172 sums of the two relaxation energies to 0.3% of their mean in the wider gaps, and to 0.5% in the narrower. In one more it ended in another electronic state, and was 55% higher. A barrier that rests on an extended curve is rough. Searching 47 defects again, with three times the random moves, found a state that was over 0.1 eV lower at 5 of their 154 stable charges (3%), all in oxides.", "definitions": "Q is the mass-weighted distance along the straight line from the higher charge's minimum (x = 0) to the lower's (x = 1). A charge's relaxation energy is its energy at the other's structure above its own minimum. Its phonon energy is from the cell's curvature along Q about that minimum, and its Huang–Rhys factor counts the phonons in its relaxation. A barrier on the curves is the least classical energy at which the two states meet, with the carrier at its band's edge. Tunnelling or a crossing off the line can make a real activation energy far lower, and a repulsive centre's field adds to it. Marcus's is (released − λ)²/4λ, for the mean relaxation energy λ, where the two are within twofold. A capture is inverted if it releases more than the final charge's relaxation energy. Light's energies are vertical ones, between the level and that band's edge. They're given where they lie in the gap and both charges keep the carrier on the defect, and don't show that it glows. A width is at half height, for a Gaussian. It takes one vibration along the line for all those in the cell, and so is narrower than they would give wherever soft and stiff ones both take part. A cross-section is for direct capture by many phonons alone, into one final structure, and is the coefficient over √(3kT/m), with the density-of-states mass. It leaves out capture through excited or hydrogen-like states, other vibrations, Auger capture and light, so a real one can be far larger. The carrier is taken to be in its band, though many oxides trap holes by themselves. A host's atom between the sites, with an empty site beside it, has sometimes just swung aside by about 1 Å, with its bonds whole. A small v is a vacancy.", "notes_with_values_in_HSE06_unless_they_name_another_method": ["In this host HSE06 traps a hole with no defect, about 0.24 eV from its band's edge. So a defect binds one only by as much as its level is deeper than that.", "Some of these results are doubtful; see the notes after them."], "band_gap_eV": {"HSE06": 4.21, "DD-r²SCAN": 5.54, "HISS": 5.39, "r²SCAN": 3.02}, "level_above_valence_band_eV": {"HSE06": 0.23, "DD-r²SCAN": 0.92, "HISS": 0.74}, "distance_between_the_minima_u½Å": {"HSE06": 3.18, "DD-r²SCAN": 3.18, "HISS": 3.25}, "longest_move_of_an_atom_Å": {"HSE06": 0.2, "DD-r²SCAN": 0.21, "HISS": 0.22}, "part_of_each_relaxation_energy_from_ions_beyond_the_cell_eV": 0.3, "states": [{"charge": 2, "net_spin_μB": 1, "structure_in_HSE06": "One Br lies 0.59 Å from a 3-fold site of O, with 4 Ga at 2.48 to 3.03 Å and 8 O at 2.50 to 3.05 Å. Of the host's other atoms, these have drawn together: Ga–Ga from 3.61 to 2.93 Å. Only an atom's twelve nearest neighbours are counted, and others may be as near as the last.", "relaxation_is_a_rough_one_from_an_extended_curve_in": "HSE06 and DD-r²SCAN", "relaxation_energy_eV": {"HSE06": 0.94, "DD-r²SCAN": 1.24, "HISS": 1.27}, "phonon_energy_meV": {"HSE06": 25, "DD-r²SCAN": 28, "HISS": 28}, "Huang_Rhys_factor": {"HSE06": 29.0, "DD-r²SCAN": 38.0, "HISS": 39.0}}, {"charge": 1, "net_spin_μB": 0, "structure_in_HSE06": "One Br lies 0.43 Å from a 3-fold site of O, with 4 Ga at 2.40 to 3.08 Å and 8 O at 2.84 to 3.07 Å. Only an atom's twelve nearest neighbours are counted, and others may be as near as the last.", "relaxation_energy_eV": {"HSE06": 1.39, "DD-r²SCAN": 1.46, "HISS": 1.52}, "phonon_energy_meV": {"HSE06": 32, "DD-r²SCAN": 33, "HISS": 34}, "Huang_Rhys_factor": {"HSE06": 38.0, "DD-r²SCAN": 38.0, "HISS": 40.0}}], "electron_capture": {"reaction": "Br_O(+2) + e⁻ → Br_O(+1)", "centre": "attractive", "energy_released_eV": {"HSE06": 3.98, "DD-r²SCAN": 4.62, "HISS": 4.65}, "Marcus's_barrier_eV": {"HSE06": 1.7, "DD-r²SCAN": 1.98, "HISS": 1.9}, "emitted_light_eV": {"HSE06": 2.59, "DD-r²SCAN": 3.16, "HISS": 3.13}, "its_width_at_0_K_eV": {"HSE06": 0.58, "DD-r²SCAN": 0.57, "HISS": 0.58}, "doubts_on_the_cross_section": "An attractive centre often captures much faster through its hydrogen-like states.", "direct_multiphonon_cross_section_at_300_K_cm²": {"HSE06": "under 1e-24", "DD-r²SCAN": "under 1e-24", "HISS": "under 1e-24"}, "in_HSE06": {"coupling_eV_per_u½Å": 0.016, "coupling_taken_at": "Br_O(+2)", "Sommerfeld_factor_at_300_K": 15.0}}, "hole_capture": {"reaction": "Br_O(+1) + h⁺ → Br_O(+2)", "centre": "repulsive", "energy_released_eV": {"HSE06": 0.23, "DD-r²SCAN": 0.92, "HISS": 0.74}, "barrier_rests_on_an_extended_curve_in": "DD-r²SCAN and HISS", "barrier_on_the_curves_eV": {"DD-r²SCAN": 0.03, "HISS": 0.07}, "Marcus's_barrier_eV": {"HSE06": 0.19, "DD-r²SCAN": 0.03, "HISS": 0.08}, "absorbed_light_that_frees_the_carrier_eV": {"HSE06": 1.62, "DD-r²SCAN": 2.38, "HISS": 2.26}, "doubts_on_the_cross_section": "A point charge overstates the repulsion of so heavy or weakly screened a carrier.", "direct_multiphonon_cross_section_at_300_K_cm²": {"HSE06": 6.4e-22, "DD-r²SCAN": 2e-19, "HISS": 3.3e-20}, "its_range_among_the_hybrids_in_decades": 2.5, "in_HSE06": {"coupling_eV_per_u½Å": 0.029, "coupling_taken_at": "Br_O(+2)", "Sommerfeld_factor_at_300_K": 1.4e-05, "coefficient_at_300_K_cm³_per_s": 3.9e-15, "cross_section_cm²": {"150 K": "under 1e-24", "450 K": 1.7e-20}, "its_activation_energy_near_300_K_eV": 0.23}}, "agreement_between_methods": {"the_level_lies": {"in the gap's lower half": "HSE06, DD-r²SCAN and HISS"}, "the_lower_barrier_on_the_curves_is": {"the hole's": "HSE06, DD-r²SCAN and HISS"}, "the_electron's_capture_is": {"inverted": "HSE06, DD-r²SCAN and HISS"}, "the_hole's_capture_is": {"not inverted": "HSE06, DD-r²SCAN and HISS"}, "range_of_λ_among_the_hybrids_as_percent_of_its_mean": 18}, "atoms_in_HSE06": {"orbital_that_takes_the_carrier": "By Löwdin's projections at x = 0.5 and one k-point, which can make like atoms differ, it has 53% on O1 (mostly p) and 22% on Br1 (mostly p), and 3% on the half of the atoms that is furthest from the defect.", "bonds_and_near_distances_that_change_most_Å_from_+2_to_+1": ["Br1–O1 2.50 → 2.84", "Ga6–O1 2.156 → 1.921", "Ga3–Br1 2.639 → 2.454", "O1–Ga5 2.077 → 1.948", "O3–Ga5 1.979 → 2.071", "Ga4–O1 1.928 → 1.846", "Ga1–Br1 2.478 → 2.401"], "columns": "atom | place at x = 0, in Å from the defect's middle | move to x = 1, in Å | moments at x = 0 and 1, in μB | Bader charges likewise", "nearest_atoms": ["Br1 | 0.00 0.00 0.00 | -0.11 0.13 0.10 | 0.24 0.00 | -0.38 -0.54", "Ga1 | -1.20 0.12 -2.16 | 0.03 0.02 0.10 | 0.00 0.00 | 1.93 1.91", "O1 | 1.99 -1.30 -0.79 | 0.07 -0.10 -0.11 | 0.61 0.00 | -0.95 -1.34", "Ga3 | -0.86 1.81 1.71 | -0.02 0.01 -0.01 | 0.02 0.00 | 2.00 1.99", "O2 | 2.06 1.68 -0.92 | 0.00 -0.02 0.01 | 0.00 0.00 | -1.33 -1.34", "Ga4 | 2.48 -1.38 1.07 | -0.05 -0.02 -0.16 | 0.01 0.00 | 1.98 1.98", "Ga5 | 2.39 0.22 -2.15 | -0.02 -0.09 0.08 | 0.00 0.00 | 2.06 2.05", "Ga6 | 2.30 -2.97 -2.12 | 0.02 0.05 0.07 | 0.01 0.00 | 2.05 2.05", "O3 | 2.50 1.66 -3.50 | -0.01 -0.02 0.03 | 0.00 0.00 | -1.35 -1.34", "O4 | 4.17 -2.87 -1.66 | 0.07 -0.05 -0.06 | 0.03 0.00 | -1.32 -1.34"]}, "curves_in_HSE06": {"columns": "x | Q in u½Å | the cell's energy in eV above its own minimum, of Br_O(+2) | of Br_O(+1). Brackets mark a point that the curve leaves out, as one charge's electrons are changing their state there or before it, and a dash one that wasn't obtained.", "points": ["-1.74 | -5.52 | 2.611 | (6.909)", "-1.30 | -4.12 | 1.412 | 5.241", "-0.86 | -2.74 | 0.610 | 3.581", "-0.43 | -1.37 | 0.149 | 2.178", "0.00 | 0.00 | 0.000 | 1.098", "0.25 | 0.79 | 0.047 | 0.632", "0.50 | 1.59 | 0.182 | 0.288", "0.75 | 2.38 | 0.374 | 0.074", "1.00 | 3.18 | (0.530) | 0.000", "1.35 | 4.28 | (0.733) | 0.154", "1.68 | 5.33 | – | 0.621", "2.00 | 6.34 | – | 1.426", "2.31 | 7.35 | – | 2.634"]}, "host_crystal": {"primitive_cell_Å": ["0.0000 3.0398 0.0000", "-1.3888 0.0000 5.6410", "6.1283 -1.5199 0.0022"], "supercell_matrix": [[-2, -2, -1], [-4, 1, 0], [1, -1, -2]], "nearest_image_Å": 12.6, "means_over_directions_in_r²SCAN": {"optical_permittivity": 3.78, "static_permittivity": 11.0, "mean_longitudinal_optical_phonon_meV": 80}, "masses_of_one_band_and_valley_in_HSE06": {"electron": {"density_of_states": 0.27, "harmonic_mean": 0.27}, "hole": {"density_of_states": 3.7, "harmonic_mean": 3.6}}}, "notes_on_the_results": {"notes_with_values_in_HSE06_unless_they_name_another_method": ["Br_O(+2) is never the lowest charge (a negative U), by at least 0.18 eV: +3 and +1 are equal at 0.40 eV from the valence band's edge.", "In HISS the carrier changes its orbital on the defect between the minima. The curves keep to one orbital, so barriers beyond that change are less sure.", "In r²SCAN a carrier spread over the cell on relaxing, so there are no values."]}, "run_times": ["HSE06 relaxation and search for lower electronic states in our DFT code, 3 runs (170 atoms): 22 to 31 s each on one H100.", "HSE06 in our DFT code: both charges' relaxations, the points of both curves, and the searches for lower electronic states (170 atoms): 206 s on one H100.", "HSE06 relaxation of the perfect supercell, and band edges in the primitive cell, in our DFT code (170 atoms): 19 s on one H200.", "HSE06 electron–phonon couplings with the band edges in our DFT code (170 atoms): 176 s on one H100.", "DD-r²SCAN in our DFT code: both charges' relaxations, the points of both curves, and the searches for lower electronic states (170 atoms): 254 s on one H100.", "DD-r²SCAN relaxation of the perfect supercell, and band edges in the primitive cell, in our DFT code (170 atoms): 17 s on one H200.", "HISS in our DFT code: both charges' relaxations, the points of both curves, and the searches for lower electronic states (170 atoms): 284 s on one H100.", "HISS relaxation of the perfect supercell, and band edges in the primitive cell, in our DFT code (170 atoms): 51 s on one H200.", "r²SCAN in our DFT code: both charges' relaxations, the points of both curves, and the searches for lower electronic states (170 atoms): 862 s on 32 vCPUs (AMD EPYC 9755).", "r²SCAN relaxation of the perfect supercell, and band edges in the primitive cell, in our DFT code (170 atoms): 20 s on 32 vCPUs (AMD EPYC)."]}